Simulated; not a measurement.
{"formula": "CaCo4In6", "space_group": "I-42m", "property": "magnetic moments under pressure", "method": {"name": "r²SCAN, from cells of slightly less and more volume with the shape and atoms relaxed, at 0 K", "program": "dft", "known_error": "In our tests of r²SCAN on three strongly magnetic metals, the net moment's fall with pressure was within 12% of the measured one in two of them, but three times too small in YFe₂, and in 29 crystals whose d ln m/d ln V was 1 or more, another meta-GGA found no magnetic order in half, and typically differed by a factor of two in the rest."}, "notes": ["The remaining notes are on the crystal's structure and ground state.", "r²SCAN puts the magnetic metals Cr, Fe and Co too low in energy beside many of their compounds, so one that has been made can seem unstable, most of all where that element is among its competing phases.", "r²SCAN can give a metal moments that are too large, or that the real one lacks, and can choose the wrong order."], "caution": "Some of these results are doubtful; see the notes after them.", "structure": {"cell": {"a": 6.74, "c": 9.606}, "sites": [["Ca", "2a", 0, 0, 0], ["Co", "8i", 0.149, 0.149, 0.4357], ["In", "4c", 0, 0.5, 0], ["In", "8i", 0.1873, 0.1873, 0.7178]], "relaxed_in": "r²SCAN", "starting_structure": "a calculated one from the Alexandria database"}, "values": {"log_moment_slope_with_log_volume": 0.94, "hydrostatic_bulk_modulus_GPa": 80.0}, "ground_state": {"method": "r²SCAN", "program": "dft", "energy_above_hull_meV_per_atom": 81, "magnetic_order": "antiferromagnetic"}, "notes_on_the_results": {"notes": ["With 2% less and more volume (steps of 0.02 in ln V), and the shape and atoms relaxed, in the same magnetic order, the pressure changes by +1.68 and −1.52 GPa, which is a bulk modulus of 80.0 GPa. Each 1% of volume changes a by 0.34% and c by 0.32%.", "The integral of the spin density's size, which is 0.68 μB per atom, changes by −1.92% when squeezed and by +1.85% when stretched, so d ln m/d ln V is 0.94.", "Its elastic constants didn't settle whether the structure is mechanically stable, and these results are for it with its symmetry kept.", "The remaining notes are on the crystal's structure and ground state.", "In its magnetic order, a distortion shifts atoms by up to 0.06 Å, which is averaged out in the structure that is given."]}, "run_times": {"this_property": ["r²SCAN relaxation in a fixed cell, 6 runs (22 atoms, 216 k-points, spin-polarised): from 2.3 min (2 steps) to 6.4 min (5 steps) on 16 vCPUs (Intel Xeon), summing to 25 min."]}}